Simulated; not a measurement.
{"formula": "C10H10BCl2F4Mo", "space_group": "Pmmn", "property": "orbital make-up of the electronic states", "method": {"name": "r²SCAN+rVV10, with Löwdin's projections of the states", "program": "our DFT code", "known_error": "In our tests on 61 crystals, our DFT code and VASP agreed within 0.05 eV on a centre and 1 point on a share nine times in ten, but another choice of orbitals often changes a share by 10 to 60% of itself, and typically moves a centre by 0.1 eV, or by 0.3 for an early metal's d and 0.7 for a metal's p."}, "notes": ["Our DFT code projects the states on free atoms' orbitals, made orthogonal by Löwdin's method, and our own script averages over energy, so counts and shares are approximate.", "A shell's centre is the mean energy of the middle 80% of its filled states, over all its element's atoms, and its marks are the means around their 10% and 90% points. Its count includes its share of the bonds, so a formally empty shell has one too.", "What a shell has below the lowest energy that is counted, as in the 2s bands of N, O and F, is left out, so its count can be short.", "Energies are from the valence-band top, and states are counted down to −12 eV. A shell may have gaps between its marks, so its centre is a mean and needn't be a level. Weight in a distant band can pull a mark far out, and the centre too.", "The shares of the highest filled and the lowest empty state are means over any states that are degenerate with them. Those within 0.3 eV can differ, since a flatter band nearby can outweigh that state.", "The rest of the states lies in shells that aren't named, such as most elements' outer s, or in no orbital, as between the atoms. Most metals' empty p shells aren't projected on, so their neighbours' counts and shares take in part of that weight.", "The remaining notes are on the crystal's structure and ground state.", "Without a U, the gap in r²SCAN+rVV10 of a compound with moments on an open d shell can be several times too narrow.", "r²SCAN+rVV10 can choose the wrong magnetic order, or give one to a crystal that really has none."], "caution": "The crystal's structure or ground state is in some doubt; see the notes after the results.", "structure": {"origin_choice": 2, "cell": {"a": 8.927, "b": 9.459, "c": 6.846}, "sites": [["Mo", "2a", 0.25, 0.25, 0.1931], ["B", "2b", 0.25, 0.75, 0.6132], ["C", "4e", 0.25, 0.0062, 0.1513], ["C", "8g", 0.1212, 0.04, 0.2644], ["C", "8g", 0.17, 0.0974, 0.4432], ["H", "4e", 0.25, 0.5374, 0.0054], ["H", "8g", 0.0061, 0.031, 0.2183], ["H", "8g", 0.099, 0.1346, 0.5596], ["Cl", "4f", 0.0647, 0.25, 0.9385], ["F", "4e", 0.25, 0.6283, 0.7311], ["F", "4f", 0.6218, 0.25, 0.5047]], "relaxed_in": "r²SCAN+rVV10", "starting_structure": "a measured one from the Crystallography Open Database"}, "values": {"filled_shells": {"Mo 4d": {"electrons_per_atom": 4.2, "centre_eV": -2.66, "lower_mark_eV": -4.6, "upper_mark_eV": -0.2}, "B 2p": {"electrons_per_atom": 0.8, "centre_eV": -6.4, "lower_mark_eV": -6.6, "upper_mark_eV": -5.1}, "C 2p": {"electrons_per_atom": 2.8, "centre_eV": -5.22, "lower_mark_eV": -9.0, "upper_mark_eV": -2.1}, "H 1s": {"electrons_per_atom": 0.6, "centre_eV": -6.56, "lower_mark_eV": -9.2, "upper_mark_eV": -4.4}, "Cl 3p": {"electrons_per_atom": 5.4, "centre_eV": -2.22, "lower_mark_eV": -3.5, "upper_mark_eV": -0.9}, "F 2p": {"electrons_per_atom": 5.6, "centre_eV": -4.13, "lower_mark_eV": -7.0, "upper_mark_eV": -2.5}}, "shares_within_0.3_eV_of_the_valence_band_top_percent": {"Mo 4d": 57, "Cl 3p": 33, "C 2p": 7, "H 1s": 1, "the rest": 2}, "shares_within_0.3_eV_of_the_conduction_band_bottom_percent": {"Mo 4d": 68, "Cl 3p": 16, "C 2p": 13, "H 1s": 1, "the rest": 2}, "shares_of_the_highest_filled_state_percent": {"Mo 4d": 57, "Cl 3p": 33, "C 2p": 8, "the rest": 2}, "shares_of_the_lowest_empty_state_percent": {"Mo 4d": 69, "Cl 3p": 16, "C 2p": 12, "H 1s": 1, "the rest": 2}}, "ground_state": {"method": "r²SCAN+rVV10", "program": "our DFT code", "energy_above_hull_meV_per_atom": 113, "magnetic_order": "antiferromagnetic", "kind_of_order_is_decided_in_this_method": false}, "notes_on_the_results": {"notes": ["The remaining notes are on the crystal's structure and ground state.", "Its volume ends 5% smaller than in the measured structure from which it began. The calculation leaves out thermal and zero-point expansion.", "The magnetic order is undecided, since the lowest states are too close to rank with confidence.", "The gap depends on the order: in r²SCAN+rVV10 and on the same k-points, another state, with a net moment of 1.0 μB per formula unit, has a gap that is 0.13 eV narrower."]}, "run_times": {"this_property": ["Our DFT code, r²SCAN+rVV10 single point with density of states (56 atoms, 36 k-points, 336-point k-mesh for the density of states, spin-polarised): 4.3 min on 16 vCPUs (AMD EPYC)."]}}